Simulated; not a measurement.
{"formula": "ZnSb2F8", "space_group": "C2/m", "property": "phonon spectrum", "method": {"name": "harmonic phonons by finite displacements in r²SCAN+rVV10", "program": "Our DFT code for the forces and phonopy 4.13 for the dynamical matrices, with our own scripts for the force constants, their interpolation and the sums", "known_error": "In our tests of r²SCAN, 11 of 136 crystals with a measured structure had an imaginary mode, and in 7 crystals whose lowest mode was at 20i to 73i cm⁻¹, VASP's lay within 9 cm⁻¹ of it. Those tests had phonopy's usual interpolation, and not this one, which hasn't been tested against measurement. It's least sure for the softest sound waves, which it can make too stiff or too soft, above all in layers, chains or molecules."}, "notes": ["The force constants are from frozen waves at 6 distinct wavevectors, on a superlattice that is at least 10 Å across.", "The LO–TO splitting is from Born charges and ε∞ found by perturbation theory in our DFT code with r²SCAN.", "The optical frequencies at Γ are without the shift of the longitudinal modes.", "The zone's boundary is listed only where a wave doubles the cell.", "A negative frequency is an imaginary one.", "Wavevectors q are in the reciprocal axes of the conventional cell.", "The values leave out spin–orbit coupling.", "The remaining notes are on the crystal's structure and ground state.", "The gap of a halide in r²SCAN+rVV10 is typically 25 to 35% too narrow, by our tests."], "caution": "Some of these results are doubtful; see the notes after them.", "values": {"has_imaginary_modes": true, "most_imaginary_frequency_cm-1": -23, "most_imaginary_at": "q = (0, 0, 1/2)", "highest_frequency_cm-1": 596, "optical_frequencies_at_gamma_cm-1": [67, 100, 105, 109, 114, 118, 130, 133, 145, 170, 182, 185, 206, 223, 229, 234, 255, 262, 267, 274, 279, 285, 331, 347, 417, 423, 452, 467, 524, 548], "highest_longitudinal_frequency_at_gamma_cm-1": 596, "frequencies_at_zone_boundary_cm-1": {"q = (0, 0, 1/2)": [-23, 56, 57, 61, 82, 93, 98, 120, 136, 137, 138, 143, 166, 195, 197, 201, 214, 243, 245, 265, 268, 268, 283, 293, 298, 329, 342, 414, 433, 464, 481, 548, 578], "q = (1, 0, 1/2)": [42, 48, 77, 84, 85, 102, 108, 124, 125, 128, 134, 159, 163, 164, 166, 210, 224, 230, 242, 249, 250, 272, 286, 291, 308, 329, 341, 418, 453, 467, 495, 531, 563], "q = (1/2, 1/2, 0)": [43, 65, 70, 76, 95, 96, 109, 119, 123, 128, 135, 159, 165, 179, 188, 214, 215, 235, 251, 252, 259, 278, 295, 297, 340, 373, 373, 393, 430, 467, 504, 534, 553], "q = (1, 0, 0)": [55, 65, 65, 74, 100, 103, 104, 111, 121, 134, 134, 138, 160, 173, 182, 194, 226, 229, 235, 258, 263, 270, 286, 293, 322, 336, 342, 425, 452, 463, 497, 531, 554], "q = (1/2, 1/2, 1/2)": [57, 62, 72, 75, 94, 95, 114, 114, 123, 139, 149, 153, 170, 173, 188, 203, 218, 238, 245, 258, 263, 272, 282, 294, 337, 373, 382, 388, 424, 475, 488, 507, 582]}, "dispersion_cm-1": {"(ζ, 0, 0)": {"ζ = 0": [0, 0, 0, 67, 100, 105, 109, 114, 130, 133, 145, 165, 170, 183, 185, 206, 223, 234, 252, 255, 262, 274, 276, 285, 305, 331, 347, 417, 429, 467, 512, 548, 559], "ζ = 1/2*": [37, 42, 60, 77, 89, 106, 111, 117, 117, 132, 136, 146, 175, 178, 190, 202, 219, 231, 245, 260, 261, 270, 283, 290, 318, 332, 340, 421, 435, 465, 509, 538, 560], "ζ = 1": [55, 65, 65, 74, 100, 103, 104, 111, 121, 134, 134, 138, 160, 173, 182, 194, 226, 229, 235, 258, 263, 270, 286, 293, 322, 336, 342, 425, 452, 463, 497, 531, 554]}, "(0, ζ, 0)": {"ζ = 0": [0, 0, 0, 67, 100, 105, 114, 118, 130, 133, 138, 145, 170, 182, 199, 206, 223, 229, 255, 260, 262, 267, 279, 283, 285, 347, 417, 423, 452, 467, 519, 524, 548], "ζ = 1/2*": [27, 55, 75, 85, 93, 101, 112, 121, 122, 125, 136, 156, 167, 168, 189, 207, 233, 241, 243, 246, 259, 281, 287, 304, 342, 371, 382, 384, 438, 463, 511, 526, 553], "ζ = 1": [55, 65, 65, 74, 100, 103, 104, 111, 121, 134, 134, 138, 160, 173, 182, 194, 226, 229, 235, 258, 263, 270, 286, 293, 322, 336, 342, 425, 452, 463, 497, 531, 554]}, "(0, 0, ζ)": {"ζ = 0": [0, 0, 0, 67, 100, 105, 109, 114, 130, 133, 133, 145, 170, 185, 204, 206, 223, 234, 249, 255, 262, 273, 274, 285, 302, 331, 347, 417, 435, 461, 467, 548, 586], "ζ = 1/4*": [25, 39, 47, 47, 96, 100, 101, 119, 130, 134, 135, 147, 177, 180, 204, 204, 217, 240, 246, 262, 265, 271, 278, 291, 297, 330, 344, 415, 433, 462, 477, 547, 582], "ζ = 1/2": [-23, 56, 57, 61, 82, 93, 98, 120, 136, 137, 138, 143, 166, 195, 197, 201, 214, 243, 245, 265, 268, 268, 283, 293, 298, 329, 342, 414, 433, 464, 481, 548, 578]}}, "density_of_states": {"bin_width_cm-1": 40, "percent_of_modes": [1, 9, 13, 13, 9, 9, 12, 8, 5, 3, 5, 4, 4, 4, 2], "percent_imaginary": "<0.1"}, "mean_frequency_cm-1": null, "zero_point_energy_meV_per_atom": null, "vibrational_entropy_J_per_K_mol_atoms": null, "isochoric_heat_capacity_J_per_K_mol_atoms": null}, "structure": {"cell": {"a": 9.212, "b": 6.92, "c": 5.092, "beta": 107.15}, "sites": [["Zn", "2a", 0, 0, 0], ["Sb", "4i", 0.337, 0, 0.688], ["F", "4i", 0.1293, 0, 0.7305], ["F", "4i", 0.3919, 0, 0.0964], ["F", "8j", 0.142, 0.1985, 0.229]], "relaxed_in": "r²SCAN+rVV10", "starting_structure": "a calculated one from the Alexandria database"}, "ground_state": {"method": "r²SCAN+rVV10", "program": "our DFT code", "energy_above_hull_meV_per_atom": 24, "magnetic_order": "none"}, "notes_on_the_results": {"notes": ["For the interpolation, each force constant, apart from the dipoles' part, which is summed by Ewald's method, is shared among its pair's periodic images, with weights that fall as the seventh power of their distance, and the shares are then adjusted to meet Born and Huang's conditions of rotational invariance and zero stress. That leaves the modes at the superlattice's own wavevectors as they were calculated.", "There are imaginary modes at 1 of the 6 wavevectors that were calculated. The lowest calculated mode is 23i cm⁻¹ at q = (0, 0, 1/2). It has 100% of its kinetic energy on F. F moves furthest. So the crystal would probably distort at 0 K, unless zero-point motion prevents it. Heat can make such a structure stable, which harmonic phonons can't show.", "The sums over the modes don't count as values, since they need every mode to be real. With every imaginary mode taken as a real one of the same size, the sums over the zone give a mean frequency of 241 cm⁻¹, a zero-point energy of 44.8 meV per atom, and at 298 K an entropy of 28.0 and a heat capacity of 21.8 J/(K·mol of atoms).", "The dispersion's lines are in the reciprocal axes of the conventional cell, and run from Γ up to the wave that doubles the primitive cell. A point with * is interpolated, which is least sure for the lowest branches, and can make a real mode imaginary, or an imaginary one real. At ζ = 0 the longitudinal modes have their shift for that direction."]}, "run_times": {"this_property": ["Our DFT code, r²SCAN+rVV10 single point, 23 runs (11 atoms, 64 k-points): 10 to 17 s each on 4 vCPUs (AMD EPYC), summing to 4.8 min.", "Our DFT code, r²SCAN+rVV10 single point, 69 runs (22 atoms, 32 k-points): 6 to 12 s each on 16 vCPUs (AMD EPYC), summing to 10 min.", "Our DFT code, r²SCAN DFPT permittivity and Born charges with their ground state (11 atoms, 60 k-points, further k-points of its own for the field's response): 11 s on 16 vCPUs (AMD EPYC).", "phonopy, phonon spectrum and thermal properties from given force constants (11 atoms): 4 s on 4 vCPUs (AMD EPYC).", "phonopy, phonon spectrum and thermal properties from given force constants (11 atoms): 25 s on 1 vCPU (Intel Xeon).", "phonopy, phonon density of states from given force constants (11 atoms): 9 s on 1 vCPU (Intel Xeon).", "phonopy, phonon dispersion from given force constants (11 atoms): 1 s on 1 vCPU (Intel Xeon).", "Together these used 3.1 vCPU-hours."]}}